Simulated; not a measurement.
{"formula": "AgNb2S4", "space_group": "P3m1", "property": "orbital make-up of the electronic states", "method": {"name": "r²SCAN+rVV10, with Löwdin's projections of the states", "program": "our DFT code", "known_error": "In our tests on 61 crystals, our DFT code and VASP agreed within 0.05 eV on a centre and 1 point on a share nine times in ten, but another choice of orbitals often changes a share by 10 to 60% of itself, and typically moves a centre by 0.1 eV, or by 0.3 for an early metal's d and 0.7 for a metal's p."}, "notes": ["Our DFT code projects the states on free atoms' orbitals, made orthogonal by Löwdin's method, and our own script averages over energy, so counts and shares are approximate.", "A shell's centre is the mean energy of the middle 80% of its filled states, over all its element's atoms, and its marks are the means around their 10% and 90% points. Its count includes its share of the bonds, so a formally empty shell has one too.", "Energies are from the Fermi level, and states are counted down to −12 eV, or −17 for Nb 4d and S 3p. A shell may have gaps between its marks, so its centre is a mean and needn't be a level. Weight in a distant band can pull a mark far out, and the centre too.", "Densities of states are of both spins, and are converged to about 5%, except beside narrow peaks and in dips. Those at the Fermi level are averaged over about 0.1 eV, so beside a steep edge they take in its tail.", "The rest of the states lies in shells that aren't named, such as most elements' outer s, or in no orbital, as between the atoms. Most metals' empty p shells aren't projected on, so their neighbours' counts and shares take in part of that weight."], "caution": "The crystal's structure or ground state is in some doubt; see the notes after the results.", "values": {"filled_shells": {"Ag 4d": {"electrons_per_atom": 9.8, "centre_eV": -4.46, "lower_mark_eV": -5.9, "upper_mark_eV": -2.8}, "Nb 4d": {"electrons_per_atom": 4.1, "centre_eV": null, "lower_mark_eV": null, "upper_mark_eV": -0.3}, "S 3p": {"electrons_per_atom": 4.5, "centre_eV": -3.66, "lower_mark_eV": -6.1, "upper_mark_eV": -1.7}}, "states_at_the_fermi_level_per_eV_per_atom": 0.39, "mean_states_per_eV_per_atom_in_ranges_from_the_fermi_level": {"−1.5 to 0 eV": 0.35, "−0.3 to 0 eV": 0.66, "0 to 0.3 eV": 0.31, "0 to 1.5 eV": 0.15}, "shares_at_the_fermi_level_percent": {"Nb 4d": 75, "S 3p": 19, "Ag 4d": 1, "the rest": 5}, "states_at_the_fermi_level_per_eV_per_atom_of_its_element": {"Ag 4d": 0.022, "Nb 4d": 1.03, "S 3p": 0.13}}, "structure": {"cell": {"a": 3.369, "c": 13.389}, "sites": [["Ag", "1a", 0, 0, 0], ["Nb", "1a", 0, 0, 0.254], ["Nb", "1b", "1/3", "2/3", 0.7047], ["S", "1a", 0, 0, 0.5922], ["S", "1a", 0, 0, 0.8207], ["S", "1b", "1/3", "2/3", 0.1366], ["S", "1b", "1/3", "2/3", 0.3668]], "relaxed_in": "r²SCAN+rVV10", "starting_structure": "a calculated one from the Materials Project"}, "ground_state": {"method": "r²SCAN+rVV10", "program": "our DFT code", "energy_above_hull_meV_per_atom": 12, "magnetic_order": "ferromagnetic", "kind_of_order_is_decided_in_this_method": false}, "notes_on_the_results": {"notes": ["Part of Nb 4d lies far down, among the s bands, which pull its lower mark down to −9.2 eV, and can pull its centre too, which comes out at −3.06 eV, so neither is given as a value.", "Within 1.5 eV of the Fermi level the density of states, per eV and atom and averaged over about 0.1 eV, is highest (0.95) at −0.30 eV. It stays above half of that from −0.58 to −0.08 eV. Unaveraged, it is under 0.002, as in a gap or a very light band, from about −1.12 to −0.72 eV.", "The remaining notes are on the crystal's structure and ground state.", "DFT often gives a metal weak moments that the real one lacks, so this one's may not be real."]}, "run_times": {"this_property": ["Our DFT code, r²SCAN+rVV10 single point with density of states, 3 runs (7 atoms, 2,420-point k-mesh for the density of states, spin-polarised): from 47 s (432 k-points) to 77 s (1,296 k-points) on 16 vCPUs (AMD EPYC), summing to 3.3 min."]}}